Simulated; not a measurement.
{"formula": "PdS2", "space_group": "C2/m", "property": "Bader charges", "method": {"name": "r²SCAN+rVV10, with Bader's analysis of the density", "program": "our DFT code", "known_error": "In our tests on over 100 crystals, our DFT code's and VASP's mean charges of an element differed by 0.01 e in the median, and by about 0.3 e at most, in perchlorates, where our DFT code's match a calculation with all the electrons."}, "notes": ["A Bader charge is not an oxidation state: in a salt it's usually smaller, and in an alloy it also counts how the atoms share the space.", "Our own script averages the atoms' charges, and gives any maximum of the density on a bond between two like atoms of a non-metal or metalloid to those atoms."], "caution": "The crystal's structure or ground state is in some doubt; see the notes after the results.", "values": {"mean_charges_e": {"Pd": 0.4, "S": -0.2}, "mean_basin_volumes_Å3": {"Pd": 17.3, "S": 19.6}}, "structure": {"cell": {"a": 22.375, "b": 3.468, "c": 4.369, "beta": 92.12}, "sites": [["Pd", "2a", 0, 0, 0], ["Pd", "4i", 0.3317, 0, 0.4786], ["S", "4i", 0.1375, 0, 0.8437], ["S", "4i", 0.2013, 0, 0.2077], ["S", "4i", 0.4685, 0, 0.6698]], "relaxed_in": "r²SCAN+rVV10", "starting_structure": "a calculated one from the Alexandria database"}, "ground_state": {"method": "r²SCAN+rVV10", "program": "our DFT code", "energy_above_hull_meV_per_atom": 57, "magnetic_order": "none"}, "notes_on_the_results": {"notes": ["The remaining notes are on the crystal's structure and ground state.", "The crystal lies 57 meV per atom above another structure of this formula, a measured one (COD 2310589) in space group Pbca.", "In r²SCAN+rVV10, a gap as narrow as this crystal's is often half the real one, or less."]}, "run_times": {"this_property": ["Our DFT code, r²SCAN+rVV10 single point with Bader charges (9 atoms, 256 k-points): 22 s on 4 vCPUs (AMD EPYC)."]}}